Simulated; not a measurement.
{"formula": "Na2SbO(OH)5", "space_group": "P-1", "property": "electric field gradients and quadrupole couplings", "method": {"name": "r²SCAN", "program": "dft", "known_error": "In our tests on 74 crystals, 83 quadrupole couplings of various elements lay typically 10% from the measured ones, and within 25% four times in five, though small ones can be far off."}, "notes": ["The gradients are for atoms at rest. Vzz is the tensor's principal value of largest size. A coupling is the size of eQVzz/h, for the isotope's tabulated quadrupole moment Q (Stone, IAEA, INDC(NDS)-0833, 2021). A site's number counts its element's sites in the structure's order.", "Spin–orbit coupling is left out, which can move the gradients at and beside Sb. In our tests it moved some heavy elements' by next to nothing, and Bi's in Bi₂Se₃ by over half.", "Our tests had no ²H. Where water or a CH₃, NH₃ or NH₄ group turns, a measured coupling is an average, and can be far smaller.", "The remaining notes are on the crystal's structure and ground state.", "The gap in r²SCAN is typically 20 to 30% too narrow, by our tests."], "caution": "Some of these results are doubtful; see the notes after them.", "values": {"sites": {"Na1": {"Vzz_1e21_V_per_m2": 1.08, "asymmetry": 0.97, "isotope": "23Na", "quadrupole_coupling_size_MHz": 2.72, "highest_NQR_line_MHz": 1.56}, "Na2": {"Vzz_1e21_V_per_m2": 0.87, "asymmetry": 0.24, "isotope": "23Na", "quadrupole_coupling_size_MHz": 2.18, "highest_NQR_line_MHz": 1.1}, "Sb": {"Vzz_1e21_V_per_m2": -11.1, "asymmetry": 0.25, "Vzz_axis": "towards a neighbouring O", "isotope": "121Sb", "quadrupole_coupling_size_MHz": 146, "highest_NQR_line_MHz": 43.2}, "O1": {"Vzz_1e21_V_per_m2": 10.2, "asymmetry": 0.97, "isotope": "17O", "quadrupole_coupling_size_MHz": 6.3, "highest_NQR_line_MHz": 1.68}, "O2": {"Vzz_1e21_V_per_m2": -11.0, "asymmetry": 0.88, "isotope": "17O", "quadrupole_coupling_size_MHz": 6.81, "highest_NQR_line_MHz": 1.83}, "O3": {"Vzz_1e21_V_per_m2": 9.67, "asymmetry": 0.87, "isotope": "17O", "quadrupole_coupling_size_MHz": 5.98, "highest_NQR_line_MHz": 1.62}, "O4": {"Vzz_1e21_V_per_m2": 10.3, "asymmetry": 0.94, "isotope": "17O", "quadrupole_coupling_size_MHz": 6.35, "highest_NQR_line_MHz": 1.69}, "O5": {"Vzz_1e21_V_per_m2": 9.98, "asymmetry": 0.07, "isotope": "17O", "quadrupole_coupling_size_MHz": 6.18, "highest_NQR_line_MHz": 1.85}, "O6": {"Vzz_1e21_V_per_m2": -10.5, "asymmetry": 0.95, "isotope": "17O", "quadrupole_coupling_size_MHz": 6.47, "highest_NQR_line_MHz": 1.73}, "H1": {"Vzz_1e21_V_per_m2": 3.22, "asymmetry": 0.06, "isotope": "2H", "quadrupole_coupling_size_MHz": 0.222, "highest_NQR_line_MHz": 0.17}, "H2": {"Vzz_1e21_V_per_m2": 3.18, "asymmetry": 0.1, "isotope": "2H", "quadrupole_coupling_size_MHz": 0.22, "highest_NQR_line_MHz": 0.17}, "H3": {"Vzz_1e21_V_per_m2": 3.3, "asymmetry": 0.09, "isotope": "2H", "quadrupole_coupling_size_MHz": 0.228, "highest_NQR_line_MHz": 0.176}, "H4": {"Vzz_1e21_V_per_m2": 2.88, "asymmetry": 0.08, "isotope": "2H", "quadrupole_coupling_size_MHz": 0.199, "highest_NQR_line_MHz": 0.153}, "H5": {"Vzz_1e21_V_per_m2": 2.8, "asymmetry": 0.06, "isotope": "2H", "quadrupole_coupling_size_MHz": 0.193, "highest_NQR_line_MHz": 0.148}}}, "structure": {"cell": {"a": 5.116, "b": 6.099, "c": 8.855, "alpha": 84.32, "beta": 73.31, "gamma": 84.12}, "sites": [["Na", "2i", 0.1872, 0.2076, 0.4425], ["Na", "2i", 0.2695, 0.6879, 0.9507], ["Sb", "2i", 0.4767, 0.2411, 0.7337], ["O", "2i", 0.2003, 0.4305, 0.648], ["O", "2i", 0.2237, 0.2948, 0.9469], ["O", "2i", 0.2654, 0.9769, 0.7427], ["O", "2i", 0.2813, 0.9405, 0.1499], ["O", "2i", 0.288, 0.8177, 0.4724], ["O", "2i", 0.3483, 0.4873, 0.2453], ["H", "2i", 0.0838, 0.95, 0.2052], ["H", "2i", 0.1498, 0.5271, 0.2672], ["H", "2i", 0.2607, 0.173, 0.0213], ["H", "2i", 0.2658, 0.5686, 0.5847], ["H", "2i", 0.3002, 0.9165, 0.6375]], "relaxed_in": "r²SCAN", "starting_structure": "a guess, made by putting other elements into another crystal's structure, and relaxing or resizing it with learned potentials"}, "ground_state": {"method": "r²SCAN", "program": "dft", "energy_above_hull_meV_per_atom": 0, "magnetic_order": "none"}, "notes_on_the_results": {"notes": ["By Löwdin's projections, Sb's p orbital along the axis of Vzz holds 0.59 electrons, and the two across it 0.59 each on average. These counts move charge from anions to cations, so they compare only between sites with like neighbours, and to about 0.03 electron. In our tests an imbalance of under 0.2 electron followed the gradient poorly.", "Where the asymmetry is near 1, Vzz's sign and axis say little."]}, "run_times": {"this_property": ["r²SCAN single point with electric field gradients (28 atoms, 168 k-points): 18 s on 16 vCPUs (Intel Xeon).", "r²SCAN single point (28 atoms, 168 k-points): 11 s on 16 vCPUs (AMD EPYC).", "Together these used 7.7 vCPU-minutes."]}}